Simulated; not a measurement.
{"formula": "Ca6As2NS", "space_group": "P2_1/c", "property": "plasma frequency and Fermi velocity", "method": {"name": "r²SCAN", "program": "The DFT code and BoltzTraP2 26.3.1", "known_error": "In our tests on 28 metals, its plasma frequencies missed the measured ones by 13% in the median and were mostly too high, most of all in the magnets Fe and FeSn, at 1.7 and 2.6 times the measured."}, "notes": ["BoltzTraP2 interpolated the bands from 910 irreducible k-points. The sums over the Fermi surface are at 300 K, without spin–orbit coupling. The plasma frequency is Drude's, unscreened. All electrons are taken to have one mean free path λ, which isn't calculated. Correlations that make electrons heavier are left out.", "These are the figures of the magnetic order that is given, and can change much with that order."], "caution": "Some of these results are doubtful; see the notes after them.", "structure": {"cell": {"a": 6.701, "b": 7.472, "c": 11.773, "beta": 124.4}, "sites": [["Ca", "4e", 0.1179, 0.0413, 0.2324], ["Ca", "4e", 0.2284, 0.7113, 0.059], ["Ca", "4e", 0.3538, 0.1746, 0.0562], ["As", "4e", 0.2848, 0.0884, 0.7488], ["N", "2a", 0, 0, 0], ["S", "2d", 0.5, 0, 0.5]], "relaxed_in": "r²SCAN", "starting_structure": "a calculated one from the Alexandria database"}, "values": {"plasma_frequency_eV": 0.83, "rms_fermi_velocity_1e5_m_per_s": 1.79, "resistivity_times_mean_free_path_1e-16_ohm_m2": 139, "lowest_plasma_frequency_eV": 0.75, "highest_plasma_frequency_eV": 0.94, "resistivity_times_mean_free_path_along_best_axis_1e-16_ohm_m2": 103, "resistivity_times_mean_free_path_along_worst_axis_1e-16_ohm_m2": 170, "spin_polarisation_of_current_percent": 89}, "ground_state": {"method": "r²SCAN", "program": "dft", "energy_above_hull_meV_per_atom": 95, "magnetic_order": "ferromagnetic", "kind_of_order_is_decided_in_this_method": false}, "notes_on_the_results": {"notes": ["The plasma frequency is 0.94 eV at 19° from the normal to the ab plane, 0.79 at 19° from a and 0.75 along b, with a root mean square of 0.83.", "The resistivity times λ is 103 × 10⁻¹⁶ Ω m² at 16° from the normal to the ab plane, 166 along b and 170 at 16° from a, with a harmonic mean of 139.", "The mean plasma frequency is 0.81 eV for the majority spin and 0.19 eV for the minority spin, which add in squares. In these sums the two spins have 0.19 and 0.00 states per eV and atom. With one relaxation time, the current's spin polarisation is 89%, in favour of the majority spin.", "In this method it has few carriers, whose number rests on a slight overlap of the bands, so these figures are only rough.", "The remaining notes are on the crystal's structure and ground state.", "DFT often gives a metal weak moments that the real one lacks, so this one's may not be real."]}, "run_times": {"this_property": ["r²SCAN single point with band energies, 8 runs (20 atoms, 200 k-points, spin-polarised): from 66 s (bands at 455 k-points) to 3.0 min (bands at 320 k-points) on 16 vCPUs, summing to 15 min.", "BoltzTraP2, band interpolation and Boltzmann transport, 4 runs (20 atoms): from 2 s (10 bands, 54 irreducible k-points) to 5 s (10 bands, 910 irreducible k-points) on 4 vCPUs (Intel Xeon), summing to 13 s.", "Together these used 4.1 vCPU-hours."]}}